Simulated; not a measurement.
{"formula": "VNiP", "space_group": "Pnma", "property": "Raman spectrum", "method": {"name": "harmonic modes at Γ, from force constants by displacements in r²SCAN", "program": "The DFT code, with our own scripts for the modes and their symmetries", "known_error": "In our tests on 8 metals, half of 23 measured Raman lines were met within 2.1%, but three were 13 to 15% off."}, "notes": ["Only a few kinds of bond are examined in naming a mode's motion, so it may also stretch others.", "The lines' areas aren't calculated.", "The magnetic order has less symmetry than the atoms, and the modes are averaged over its domains, so any splitting that it causes is left out.", "Scattering by magnons is left out.", "The k-points can move a metal's low modes far: in our tests a denser mesh raised one by half in one metal, and made a large imaginary one real in another."], "caution": "Some of these results are doubtful; see the notes after them.", "values": {"lines_allowed_by_symmetry": 18, "strongest_line_cm-1": null, "strongest_line_percent_of_area": null, "strongest_line_efficiency_1e-9_per_cm_per_sr": null, "total_efficiency_1e-9_per_cm_per_sr": null, "lines": [{"frequency_cm-1": 169, "symmetry": "Ag", "kinetic_energy_and_motion": "Ni 55%, V 25%, P 20%"}, {"frequency_cm-1": 177, "symmetry": "B1g", "kinetic_energy_and_motion": "V 64%, Ni 35%"}, {"frequency_cm-1": 181, "symmetry": "B2g", "kinetic_energy_and_motion": "Ni 52%, V 47%"}, {"frequency_cm-1": 194, "symmetry": "Ag", "kinetic_energy_and_motion": "Ni 85%"}, {"frequency_cm-1": 204, "symmetry": "B3g", "kinetic_energy_and_motion": "Ni 82%, P 18%"}, {"frequency_cm-1": 210, "symmetry": "Ag", "kinetic_energy_and_motion": "V 78%, P 19%"}, {"frequency_cm-1": 215, "symmetry": "B1g", "kinetic_energy_and_motion": "Ni 48%, P 29%, V 23%"}, {"frequency_cm-1": 216, "symmetry": "B2g", "kinetic_energy_and_motion": "Ni 80%"}, {"frequency_cm-1": 244, "symmetry": "B2g", "kinetic_energy_and_motion": "V 78%, Ni 18%"}, {"frequency_cm-1": 251, "symmetry": "B3g", "kinetic_energy_and_motion": "V 98%"}, {"frequency_cm-1": 257, "symmetry": "B2g", "kinetic_energy_and_motion": "V 51%, Ni 42%"}, {"frequency_cm-1": 262, "symmetry": "Ag", "kinetic_energy_and_motion": "V 70%, Ni 30%"}, {"frequency_cm-1": 362, "symmetry": "Ag", "kinetic_energy_and_motion": "P 68%, V 21%"}, {"frequency_cm-1": 368, "symmetry": "B3g", "kinetic_energy_and_motion": "P 81%, Ni 18%; stretches Ni–P"}, {"frequency_cm-1": 375, "symmetry": "B2g", "kinetic_energy_and_motion": "P 86%"}, {"frequency_cm-1": 385, "symmetry": "B1g", "kinetic_energy_and_motion": "P 71%, Ni 17%; stretches Ni–P"}, {"frequency_cm-1": 402, "symmetry": "Ag", "kinetic_energy_and_motion": "P 80%, Ni 16%; stretches Ni–P"}, {"frequency_cm-1": 421, "symmetry": "B2g", "kinetic_energy_and_motion": "P 96%; stretches Ni–P"}], "optical_modes_by_where_symmetry_allows_them": {"Raman": "6Ag + 3B1g + 6B2g + 3B3g", "infrared": "5B1u + 2B2u + 5B3u", "neither Raman nor infrared": "3Au"}}, "structure": {"cell": {"a": 5.85, "b": 3.515, "c": 6.807}, "sites": [["V", "4c", 0.0273, 0.25, 0.1686], ["Ni", "4c", 0.1437, 0.25, 0.5649], ["P", "4c", 0.2654, 0.25, 0.8748]], "relaxed_in": "r²SCAN", "starting_structure": "a calculated one from the Materials Project"}, "ground_state": {"method": "r²SCAN", "program": "dft", "energy_above_hull_meV_per_atom": 0, "magnetic_order": "antiferromagnetic"}, "notes_on_the_results": {"notes": ["In r²SCAN the crystal has no gap, so any laser would be in resonance.", "A separate calculation of its harmonic spectrum, by frozen waves, found no imaginary mode at its own wavevectors.", "The remaining notes are on the crystal's structure and ground state.", "Only some starts reach its moments, and DFT often gives such a metal moments that the real one lacks, so this one's may not be real."]}, "run_times": {"this_property": ["r²SCAN finite-difference Γ-point phonons with their ground state (24 atoms, 336 k-points, spin-polarised): 2.6 h on 16 vCPUs (Intel Xeon)."]}}